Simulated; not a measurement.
{"formula": "SrZrV2O8", "space_group": "C2/m", "property": "relaxed structure and formation energy", "method": {"name": "r²SCAN", "program": "dft", "known_error": "On oxides and halides in our tests, it missed measured formation enthalpies by 0.07 eV per atom and volumes by 1% on average. Its competing phases and elements may have used one too. Put on one zero, their energies agreed within 0.13 meV per atom in nine of ten, but about one magnetic run in fifty ended in another state."}, "notes": ["A learned potential took the relaxation's first steps, and DFT finished it. No distortion of lower symmetry was looked for, except any that an order of spins or orbitals brings, so the crystal may be unstable against one.", "The hull is built from a list of measured and predicted phases of these elements, in the same method. Most of those were relaxed by a learned potential and then loosely by DFT, which in a few left the potential's cell as it was.", "In our tests the cohesive energies of 22 transition metals missed by 0.4 eV per atom on average, and a compound carries its elements' errors in proportion.", "A label such as O1 counts that element's sites, in the structure's order.", "Through its 6 O, Sr shares edges with 2 Zr, and corners with 6 V. Through its 6 O, Zr shares edges with 2 Sr, and corners with 6 V. Through its 4 O, V shares corners with 3 Sr and 3 Zr.", "Our list of phases has no other structure of this formula, so none was compared.", "In our tests on thirteen oxides of pentavalent V, the gap in r²SCAN was from 13% narrower than the measured one to 30% wider, and more often wider."], "values": {"formation_energy_eV_per_atom": -3.059, "energy_above_hull_meV_per_atom": 4, "cohesive_energy_eV_per_atom": 6.35, "band_gap_eV": 3.37, "gap_is_direct": false, "least_direct_gap_eV": 3.46, "density_g_per_cm3": 3.66, "volume_Å3_per_atom": 15.43, "magnetic_order": "none", "dimensions_of_bonding": 3, "is_polar": false, "nearest_neighbours_Å": {"V–O": 1.64, "Zr–O": 2.07, "Sr–O": 2.57}, "neighbours": {"Sr": "6 O at 2.57 Å [4 more O at 3.46 Å]", "Zr": "6 O (2 at 2.07 and 4 at 2.10 Å) [ZrO₆ octahedron, angles 84 to 96°]", "V": "4 O (1 at 1.64, 1 at 1.70 and 2 at 1.75 Å) [VO₄ tetrahedron]", "O1": "1 V at 1.70 Å and 1 Zr at 2.07 Å (V–O–Zr 145°)", "O2": "1 V at 1.64 Å and 1 Sr at 2.57 Å", "O3": "1 V at 1.75 Å, 1 Zr at 2.10 Å (V–O–Zr 133°) and 1 Sr at 2.57 Å"}, "shortest_distances_of_other_pairs_Å": {"Zr–V": 3.54, "Sr–V": 3.68, "Sr–Zr": 3.68}, "lowest_mixture_of_other_formulas": [{"formula": "Sr2V2O7", "space_group": "P-1", "share_of_atoms": 0.458, "formation_energy_eV_per_atom": -3.033, "structure_is_from": "the Materials Project"}, {"formula": "ZrV2O7", "space_group": "Pa-3", "share_of_atoms": 0.417, "formation_energy_eV_per_atom": -2.892, "structure_is_from": "the Materials Project"}, {"formula": "ZrO2", "space_group": "P2_1/c", "share_of_atoms": 0.125, "formation_energy_eV_per_atom": -3.742, "structure_is_from": "the Materials Project"}], "energy_above_that_mixture_meV_per_atom": 4}, "structure": {"cell": {"a": 8.75, "b": 5.747, "c": 7.368, "beta": 91.09}, "sites": [["Sr", "2a", 0, 0, 0], ["Zr", "2c", 0, 0, 0.5], ["V", "4i", 0.3661, 0, 0.7278], ["O", "4i", 0.2318, 0, 0.5587], ["O", "4i", 0.2865, 0, 0.9282], ["O", "8j", 0.025, 0.2457, 0.2911]], "relaxed_in": "r²SCAN", "before_relaxation": {"source": "a calculated one, made by putting other elements into a structure from the Materials Project or the Crystallography Open Database and relaxing it with the learned potential PET-OMat", "space_group": "C2/m", "cell": {"a": 8.863, "b": 5.856, "c": 7.433, "beta": 90.92}, "sites": [["Sr", "2a", 0, 0, 0], ["Zr", "2c", 0, 0, 0.5], ["V", "4i", 0.3652, 0, 0.7277], ["O", "4i", 0.2292, 0, 0.5584], ["O", "4i", 0.284, 0, 0.9302], ["O", "8j", 0.0269, 0.2437, 0.2922]]}}, "notes_on_the_results": {"notes": ["The formation energy is relative to fcc Sr (ferromagnetic in r²SCAN, unlike the real metal; the moments lower that metal by about 8 meV per Sr atom), ω-Zr (lower in r²SCAN than its usual form), bcc V and O₂ molecules.", "No moments survive from a start with parallel spins.", "The band gap is indirect, from the zone-boundary point k = (0, 0, 0.5) to Γ. The least direct gap lies at a point near k = (0.04, 0, −0.35). Here k is in the reciprocal axes of the conventional cell."]}, "run_times": {"relaxation_and_ground_state": ["r²SCAN single point, 2 runs (12 atoms): 13 s (48 k-points, spin-polarised) and 22 s (196 k-points) on 4 vCPUs (AMD EPYC).", "r²SCAN relaxation (12 atoms, 48 k-points, 7 steps): 17 s on 4 vCPUs (AMD EPYC).", "r²SCAN single point with band energies (12 atoms, 48 k-points, bands at 103 k-points): 6 s on 16 vCPUs (AMD EPYC).", "r²SCAN single point with band energies, 2 runs (12 atoms, 48 k-points): 10 s (bands at 33 k-points) and 11 s (bands at 10 k-points) on 4 vCPUs (AMD EPYC).", "Together these used 6.5 vCPU-minutes."]}}